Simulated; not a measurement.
{"formula": "CuHg2GaS4", "space_group": "I-4", "property": "second-order optical susceptibility", "method": {"name": "r²SCAN perturbation theory to third order, for the electrons at low frequency with the ions held", "program": "The DFT code, with our own scripts for the figures over directions", "known_error": "The error of these figures isn't known, since our tests against measurement counted no such run."}, "notes": ["The response has local fields but no excitons, and keeps r²SCAN's own gap, which is about 0.2 eV on its k-mesh, though a mesh can miss the band edges.", "Copper's filled 3d levels lie too high in r²SCAN, which often makes the gap far too narrow, so the electrons' response may be several times too large.", "The values leave out spin–orbit coupling.", "The remaining notes are on the crystal's structure and ground state.", "The ground state's two gaps alone don't show whether spin–orbit coupling has inverted the bands.", "r²SCAN puts Cu's and Ag's filled d levels too high, so such a compound's gap is typically 0.6 to 1.1 eV too narrow, and can close."], "values": {"powder_d_pm_per_V": null, "largest_d_with_pump_and_harmonic_polarised_alike_pm_per_V": null}, "structure": {"cell": {"a": 5.661, "c": 10.972}, "sites": [["Cu", "2a", 0, 0, 0], ["Hg", "2b", 0, 0, 0.5], ["Hg", "2c", 0, 0.5, 0.25], ["Ga", "2d", 0, 0.5, 0.75], ["S", "8g", 0.2075, 0.2506, 0.8758]], "relaxed_in": "r²SCAN", "starting_structure": "a calculated one from the Alexandria database"}, "ground_state": {"method": "r²SCAN", "program": "dft", "energy_above_hull_meV_per_atom": 17, "magnetic_order": "none"}, "notes_on_the_results": {"notes": ["This run failed a check, so its figures are only in these notes, as calculated, and aren't given as values. In r²SCAN the gap is only 0.18 eV, which is too small for us to rely on a response of third order. In r²SCAN the least direct gap is only 0.18 eV, which is too small for us to rely on a response of third order.", "d = χ⁽²⁾/2 in pm/V, with x, y and z along a, b and c: d₃₁ = −79.4, d₁₄ = −47.0, and symmetry gives the rest.", "Kurtz and Perry's root mean square over orientations, as for a powder, is 78.0 pm/V. With the pump and its harmonic polarised alike, d reaches 107 pm/V, at θ = 55° from z and φ = 15° from x.", "The electrons' refractive index at low frequency is 3.341 for light polarised across c and 3.182 along it. Miller's ratio, the powder's d over the cube of the mean susceptibility of 9.82, is 0.082 pm/V. The run bounds its own numerical error at 0.10 pm/V in an entry of d."]}, "run_times": {"this_property": ["r²SCAN DFPT Raman tensors and χ⁽²⁾ with their ground state (8 atoms, 4×4×4 k-mesh, 13×13×13 k-mesh for the density and further k-points of its own for the field's response): 7.4 min on 16 vCPUs (AMD EPYC)."]}}